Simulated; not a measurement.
{"formula": "Cs4US5", "space_group": "I4", "property": "orbital make-up of the electronic states", "method": {"name": "r²SCAN+rVV10, with Löwdin's projections of the states", "program": "our DFT code", "known_error": "In our tests on 61 crystals, our DFT code and VASP agreed within 0.05 eV on a centre and 1 point on a share nine times in ten, but another choice of orbitals often changes a share by 10 to 60% of itself, and typically moves a centre by 0.1 eV, or by 0.3 for an early metal's d and 0.7 for a metal's p."}, "notes": ["Our DFT code projects the states on free atoms' orbitals, made orthogonal by Löwdin's method, and our own script averages over energy, so counts and shares are approximate.", "A shell's centre is the mean energy of the middle 80% of its filled states, over all its element's atoms, and its marks are the means around their 10% and 90% points. Its count includes its share of the bonds, so a formally empty shell has one too.", "Energies are from the valence-band top, and states are counted down to −12 eV, or −17 for Cs 5p, U 6d and S 3p. A shell may have gaps between its marks, so its centre is a mean and needn't be a level. Weight in a distant band can pull a mark far out, and the centre too.", "In reality the 5f states of U are much changed by spin–orbit coupling and by correlation, which are left out, so their figures are only a rough guide.", "The shares of the highest filled and the lowest empty state are means over any states that are degenerate with them. Those within 0.3 eV can differ, since a flatter band nearby can outweigh that state.", "The rest of the states lies in shells that aren't named, such as most elements' outer s, or in no orbital, as between the atoms. Most metals' empty p shells aren't projected on, so their neighbours' counts and shares take in part of that weight.", "The empty d shell of Cs isn't projected on, so the other atoms' shares take in part of that weight.", "The d shell of U is wide enough to take in part of the neighbours' states, so its weight in the filled states can be too high.", "These states are calculated without spin–orbit coupling, which would split Cs 5p.", "The remaining notes are on the crystal's structure and ground state.", "The gap in r²SCAN+rVV10 is typically 20 to 30% too narrow, by our tests.", "With spin–orbit coupling a gap in r²SCAN+rVV10 is usually too narrow, so it needn't be nearer the real one than the gap without."], "structure": {"cell": {"a": 10.316, "c": 6.714}, "sites": [["Cs", "8c", 0.0794, 0.3113, 0], ["U", "2a", 0, 0, 0.4692], ["S", "2a", 0, 0, 0.0973], ["S", "8c", 0.087, 0.2263, 0.5024]], "relaxed_in": "r²SCAN+rVV10", "starting_structure": "a calculated one from the Open Quantum Materials Database"}, "values": {"filled_shells": {"Cs 5p": {"electrons_per_atom": 6.0, "centre_eV": -7.83, "lower_mark_eV": -8.2, "upper_mark_eV": -7.6}, "U 6d": {"electrons_per_atom": 2.9, "centre_eV": null, "lower_mark_eV": null, "upper_mark_eV": -1.7}, "U 5f": {"electrons_per_atom": 2.7, "centre_eV": -1.02, "lower_mark_eV": -1.7, "upper_mark_eV": -0.7}, "S 3p": {"electrons_per_atom": 4.7, "centre_eV": -1.32, "lower_mark_eV": -2.3, "upper_mark_eV": -0.4}}, "shares_within_0.3_eV_of_the_valence_band_top_percent": {"S 3p": 96, "U 5f": 1, "the rest": 4}, "shares_within_0.3_eV_of_the_conduction_band_bottom_percent": {"U 5f": 87, "S 3p": 10, "U 6d": 1, "the rest": 3}, "shares_of_the_highest_filled_state_percent": {"S 3p": 97, "the rest": 3}, "shares_of_the_lowest_empty_state_percent": {"U 5f": 99, "the rest": 1}}, "ground_state": {"method": "r²SCAN+rVV10", "program": "our DFT code", "energy_above_hull_meV_per_atom": 53, "magnetic_order": "none"}, "notes_on_the_results": {"notes": ["Part of U 6d lies far down, among the s bands, which pull its lower mark down to −11.4 eV, and can pull its centre too, which comes out at −3.67 eV, so neither is given as a value.", "The highest energy at which Cs 5p holds most of the states is −7.54 eV, and the next band begins 5.10 eV above that.", "The remaining notes are on the crystal's structure and ground state.", "Another structure of this formula, one built by analogy with a form of K₄UO₅, in space group P-1, lies 53 meV per atom below the crystal."]}, "run_times": {"this_property": ["Our DFT code, r²SCAN+rVV10 single point with density of states (10 atoms, 5×5×5 k-mesh, 10×10×10 k-mesh for the density of states): 42 s on 16 vCPUs (AMD EPYC)."]}}